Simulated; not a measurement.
{"material": "amorphous Ta₀.₈Y₀.₂O₂.₃ on monolayer WS₂", "family": "amorphous insulators on monolayer channels", "design": {"channel": "WS2", "host": "Ta", "guest": "Y", "share": 0.2, "nitrogen": 0}, "what": "one periodic stack of amorphous Ta₀.₈Y₀.₂O₂.₃ and monolayer WS₂, with two interfaces", "formula": "Ta27W12Y7H8O82S24", "method": "A stack is periodic, with one perfect trigonal prismatic sheet of 12 formula units between the two faces of a film of the insulator. The film was melted and quenched alone by the learned potential PET-MAD, with every mass set to 25 u, and four hydrogens on each face, which extra anions balance (two H₂O in an oxide). Restraints kept it within 21 Å, the anions apart, and each hydrogen on an anion near its face. That potential, with D3's dispersion, laid the sheet on the film and set the stack's height. Then r²SCAN+rVV10 relaxed its atoms for up to about eight steps at Γ, and r²SCAN at one other k-point lined up the sheet and the film's middle by the potentials at their atoms. The insulator's edges are medians over 6 cells of the glass alone, which PET-MAD quenched and r²SCAN relaxed. They are from PBE0 with 1/ε∞ of exact exchange, in one snapshot of PET-MAD's zero-point and 300 K vibrations. The sheet is cut from the 2H crystal, as r²SCAN+rVV10 relaxes that. Its edges are the free sheet's in HSE06, each moved as spin–orbit coupling moves r²SCAN's. The code is our DFT code, but for the crystal, the spin–orbit shifts and the glass's ε∞, which are VASP's.", "check_against_measurements": {"summary": "This method failed its check, against 20 barriers for holes by photoemission on MoS₂ and WS₂ of one or more layers. A change of insulator was 1.31 eV off (root mean square), where 0.5 was allowed and predicting no change gives 1.28. The values were 1.0 eV off, and the worst, one each of TiO₂ and ZnO, 2.5 eV. Three changes of channel on silica were 0.95 eV off, against 0.57. Six conduction edges by internal photoemission were from 0.4 eV too low to 1.4 eV too high. These figures are from before hydrogen was tethered to the anions in the melt. The channel's gap, which the barrier for electrons subtracts, is unchecked, as are the density, the permittivity and the bonds.", "properties": {}}, "caveats": ["The barriers rest on the dipoles of the film's faces, which the potential and the assumed amount of hydrogen set, and the standard errors leave that out. The potential feels no long-range field, and nothing keeps a film unpolarised. So a stack's barriers are for the film's middle, between faces whose own can differ by 2 eV. An insulator that is grown on a sheet may meet it quite differently, and its screening of the sheet's gap isn't included.", "A stack has a gap if r²SCAN gives it over 0.3 eV at its one k-point. The others are averaged in, and the mean is unsound if they are the majority.", "By our own rule, a cell is partly crystallised if its cations' strongest Bragg peak is over half a perfect crystal's. Glassy ones have 0.15 to 0.4 of it, and some lie between.", "The hybrid's gaps of these glasses can miss those of real films by about 2 eV either way. Silica's is 9.9 eV against a measured 8.9 (Afanas'ev and Stesmans, 2000).", "The quick quench leaves defects in some films, such as molecules of water, or silicon with under four anions."], "this_stack": {"electron_barrier_ev": 0.361, "hole_barrier_ev": 3.118, "r2scan_gap_at_one_k_point_ev": 2.041}, "mean_of_all_stacks": {"electron_barrier_ev": 1.006, "hole_barrier_ev": 2.474, "percent_with_a_gap": 100.0}, "partly_crystallised": false, "strongest_bragg_peak_of_the_cations": 0.233, "closest_pair_across_without_hydrogen": {"atoms": "S–O", "angstrom": 2.75}, "hydrogens_on_no_anion": 0, "oxygens_with_two_or_more_hydrogens": 1, "quench_ps": 14.4, "structure_from_learned_potential": {"lattice_angstrom": [[10.97, 0.0, 0.0], [-5.485, 9.5, 0.0], [0.0, 0.0, 26.267]], "sites_fractional": [["W", 0.1607, 0.6679, 0.0578], ["S", 0.8273, 0.3349, 0.9985], ["S", 0.8275, 0.3349, 0.1174], ["W", 0.3278, 0.001, 0.058], ["S", 0.9937, 0.6675, 0.9982], ["S", 0.9943, 0.6692, 0.1171], ["W", 0.1601, 0.1674, 0.0583], ["S", 0.8267, 0.8338, 0.9982], ["S", 0.8293, 0.8371, 0.1159], ["W", 0.3275, 0.5015, 0.0581], ["S", 0.9952, 0.1687, 0.9981], ["S", 0.9933, 0.168, 0.1173], ["W", 0.4942, 0.8349, 0.0584], ["S", 0.1618, 0.5013, 0.9983], ["S", 0.1609, 0.5016, 0.1173], ["W", 0.4942, 0.3343, 0.0581], ["S", 0.1616, 0.0021, 0.9983], ["S", 0.1608, 0.0006, 0.1172], ["W", 0.6606, 0.6679, 0.0579], ["S", 0.3264, 0.3335, 0.9997], ["S", 0.328, 0.3352, 0.1177], ["W", 0.828, 0.0025, 0.0572], ["S", 0.4942, 0.669, 0.9994], ["S", 0.4947, 0.668, 0.1177], ["W", 0.6608, 0.1678, 0.058], ["S", 0.3279, 0.8346, 0.9984], ["S", 0.3268, 0.8345, 0.1175], ["W", 0.828, 0.5015, 0.0581], ["S", 0.4941, 0.1684, 0.9986], ["S", 0.494, 0.168, 0.1176], ["W", 0.995, 0.8349, 0.0574], ["S", 0.6612, 0.5012, 0.999], ["S", 0.6609, 0.5016, 0.1173], ["W", 0.9943, 0.3348, 0.0578], ["S", 0.6603, 0.0009, 0.9984], ["S", 0.6621, 0.0018, 0.1173], ["O", 0.9528, 0.7452, 0.8194], ["Ta", 0.1667, 0.414, 0.6171], ["O", 0.4685, 0.2768, 0.6535], ["O", 0.5765, 0.7669, 0.6913], ["O", 0.9371, 0.6218, 0.5485], ["Ta", 0.8457, 0.8506, 0.8216], ["O", 0.6836, 0.682, 0.8515], ["Ta", 0.3822, 0.7165, 0.7015], ["O", 0.6338, 0.217, 0.4774], ["O", 0.0212, 0.7738, 0.3487], ["Ta", 0.2499, 0.1828, 0.4109], ["O", 0.98, 0.4726, 0.3521], ["O", 0.8541, 0.7647, 0.6408], ["Y", 0.0351, 0.3353, 0.48], ["Y", 0.4301, 0.0956, 0.5181], ["Ta", 0.7866, 0.6461, 0.2667], ["O", 0.8429, 0.2071, 0.4205], ["Ta", 0.6578, 0.0181, 0.763], ["O", 0.8837, 0.5454, 0.6928], ["Y", 0.5467, 0.4479, 0.346], ["Ta", 0.9151, 0.5563, 0.6234], ["O", 0.725, 0.9285, 0.8083], ["Ta", 0.3759, 0.5506, 0.4449], ["Y", 0.7408, 0.4317, 0.5116], ["O", 0.7315, 0.6788, 0.3314], ["Ta", 0.514, 0.4166, 0.5991], ["O", 0.0741, 0.8125, 0.4744], ["O", 0.5477, 0.0127, 0.4019], ["O", 0.3574, 0.5033, 0.8292], ["O", 0.8524, 0.876, 0.5245], ["O", 0.7281, 0.4555, 0.3907], ["Ta", 0.0716, 0.9043, 0.6597], ["O", 0.4686, 0.6986, 0.3887], ["O", 0.0039, 0.0391, 0.6655], ["O", 0.4732, 0.8557, 0.7588], ["O", 0.1955, 0.4926, 0.4051], ["O", 0.5961, 0.6112, 0.579], ["O", 0.2114, 0.6292, 0.7402], ["O", 0.8374, 0.102, 0.7294], ["Ta", 0.5951, 0.8859, 0.3685], ["O", 0.103, 0.0626, 0.3621], ["Ta", 0.0864, 0.8142, 0.5434], ["O", 0.533, 0.4438, 0.7764], ["O", 0.0795, 0.7497, 0.624], ["O", 0.2616, 0.0177, 0.6718], ["O", 0.9302, 0.9439, 0.8827], ["Ta", 0.5209, 0.5058, 0.8567], ["O", 0.0746, 0.281, 0.565], ["O", 0.6433, 0.1498, 0.8058], ["O", 0.2871, 0.0884, 0.4586], ["O", 0.3579, 0.516, 0.7269], ["O", 0.8668, 0.82, 0.4143], ["O", 0.0446, 0.8089, 0.721], ["O", 0.2118, 0.8773, 0.2337], ["Ta", 0.7433, 0.7747, 0.4719], ["O", 0.6789, 0.2241, 0.3364], ["Ta", 0.0308, 0.1505, 0.7298], ["O", 0.2425, 0.2362, 0.7262], ["O", 0.5345, 0.9601, 0.5126], ["O", 0.7029, 0.6923, 0.2125], ["O", 0.2137, 0.646, 0.2991], ["O", 0.7727, 0.7228, 0.7525], ["O", 0.3156, 0.8297, 0.8508], ["O", 0.912, 0.4532, 0.4569], ["O", 0.4663, 0.1305, 0.2645], ["Ta", 0.61, 0.3051, 0.7954], ["O", 0.2753, 0.865, 0.5481], ["Ta", 0.1832, 0.4775, 0.3333], ["Ta", 0.927, 0.8996, 0.3443], ["O", 0.4777, 0.4973, 0.9209], ["Ta", 0.8903, 0.6537, 0.7563], ["O", 0.5009, 0.3224, 0.5382], ["Y", 0.9191, 0.0455, 0.5796], ["O", 0.4176, 0.2084, 0.3632], ["O", 0.684, 0.8868, 0.6029], ["O", 0.0153, 0.4668, 0.6099], ["Y", 0.9388, 0.6553, 0.4199], ["O", 0.6134, 0.0971, 0.7022], ["O", 0.1321, 0.552, 0.8376], ["Ta", 0.1377, 0.7667, 0.2927], ["O", 0.9891, 0.0062, 0.776], ["Y", 0.4531, 0.849, 0.5856], ["O", 0.837, 0.1375, 0.518], ["O", 0.6471, 0.4594, 0.2727], ["O", 0.0814, 0.9641, 0.5802], ["O", 0.7516, 0.6071, 0.4736], ["O", 0.5014, 0.0832, 0.6003], ["Ta", 0.2124, 0.4929, 0.7875], ["Ta", 0.6705, 0.7273, 0.6385], ["O", 0.1301, 0.2247, 0.4455], ["O", 0.7229, 0.4434, 0.5994], ["Ta", 0.4285, 0.3789, 0.716], ["O", 0.7817, 0.9493, 0.3449], ["Ta", 0.4619, 0.0923, 0.6687], ["O", 0.7866, 0.4555, 0.7835], ["O", 0.3375, 0.4597, 0.3225], ["O", 0.6952, 0.9137, 0.4402], ["O", 0.3932, 0.8751, 0.6649], ["O", 0.4803, 0.2176, 0.7402], ["O", 0.5716, 0.5292, 0.6697], ["O", 0.9274, 0.8705, 0.2752], ["O", 0.2877, 0.924, 0.3316], ["O", 0.0474, 0.2967, 0.3083], ["Ta", 0.4758, 0.0771, 0.3331], ["O", 0.3153, 0.6237, 0.6319], ["Ta", 0.8162, 0.3452, 0.3834], ["O", 0.9595, 0.6433, 0.259], ["O", 0.2589, 0.5093, 0.4999], ["O", 0.0753, 0.3095, 0.7774], ["O", 0.0855, 0.3124, 0.673], ["O", 0.541, 0.6671, 0.4827], ["O", 0.3309, 0.3884, 0.6101], ["O", 0.5262, 0.9282, 0.311], ["O", 0.5536, 0.3404, 0.8581], ["Ta", 0.6916, 0.0772, 0.4706], ["O", 0.3995, 0.3994, 0.4211], ["H", 0.0763, 0.2309, 0.2977], ["H", 0.7452, 0.7893, 0.2022], ["H", 0.2979, 0.9684, 0.235], ["H", 0.5395, 0.2199, 0.2515], ["H", 0.3672, 0.8441, 0.8191], ["H", 0.0037, 0.9465, 0.9034], ["H", 0.3846, 0.8555, 0.8774], ["H", 0.1792, 0.6512, 0.8488]]}, "structure_after_r2scan": {"lattice_angstrom": [[10.97, 0.0, 0.0], [-5.485, 9.5, 0.0], [0.0, 0.0, 26.267]], "sites_fractional": [["W", 0.1703, 0.6873, 0.0638], ["S", 0.8372, 0.3542, 0.004], ["S", 0.8368, 0.3537, 0.1236], ["W", 0.3369, 0.0205, 0.0637], ["S", 0.0037, 0.6872, 0.004], ["S", 0.0038, 0.6873, 0.1238], ["W", 0.1695, 0.1866, 0.0644], ["S", 0.8372, 0.8539, 0.004], ["S", 0.8373, 0.8553, 0.1224], ["W", 0.3369, 0.5204, 0.0637], ["S", 0.0044, 0.1879, 0.004], ["S", 0.0026, 0.1871, 0.1238], ["W", 0.5038, 0.8539, 0.0636], ["S", 0.1704, 0.5206, 0.004], ["S", 0.1705, 0.5207, 0.1236], ["W", 0.5033, 0.3536, 0.0636], ["S", 0.1701, 0.0209, 0.0041], ["S", 0.1705, 0.02, 0.1238], ["W", 0.6696, 0.6865, 0.0634], ["S", 0.3346, 0.3516, 0.0048], ["S", 0.3371, 0.354, 0.1238], ["W", 0.837, 0.0217, 0.0633], ["S", 0.5031, 0.6873, 0.0039], ["S", 0.5035, 0.6872, 0.1233], ["W", 0.6702, 0.1873, 0.0636], ["S", 0.3368, 0.8537, 0.0039], ["S", 0.3377, 0.854, 0.1233], ["W", 0.8373, 0.5206, 0.0639], ["S", 0.5034, 0.1873, 0.0039], ["S", 0.5036, 0.1872, 0.1235], ["W", 0.0043, 0.8538, 0.0638], ["S", 0.671, 0.5199, 0.0042], ["S", 0.6701, 0.52, 0.1232], ["W", 0.0037, 0.3541, 0.0639], ["S", 0.6701, 0.0209, 0.0036], ["S", 0.6702, 0.0207, 0.1234], ["O", 0.9554, 0.7407, 0.8136], ["Ta", 0.1672, 0.4062, 0.613], ["O", 0.4693, 0.2702, 0.6509], ["O", 0.5763, 0.764, 0.6896], ["O", 0.9238, 0.6167, 0.5444], ["Ta", 0.8461, 0.8414, 0.8173], ["O", 0.6876, 0.6747, 0.8475], ["Ta", 0.3796, 0.7093, 0.6998], ["O", 0.6242, 0.2063, 0.4761], ["O", 0.0278, 0.7768, 0.3485], ["Ta", 0.249, 0.1845, 0.4083], ["O", 0.9778, 0.4864, 0.3563], ["O", 0.8529, 0.78, 0.6367], ["Y", 0.0271, 0.3265, 0.4821], ["Y", 0.4182, 0.0849, 0.5157], ["Ta", 0.785, 0.6389, 0.2665], ["O", 0.839, 0.2007, 0.4209], ["Ta", 0.6567, 0.0117, 0.7591], ["O", 0.8825, 0.54, 0.6862], ["Y", 0.547, 0.4464, 0.348], ["Ta", 0.9127, 0.5447, 0.6168], ["O", 0.7234, 0.9164, 0.8008], ["Ta", 0.3739, 0.5458, 0.4463], ["Y", 0.7285, 0.4242, 0.5058], ["O", 0.7451, 0.6702, 0.3344], ["Ta", 0.5126, 0.408, 0.5961], ["O", 0.0704, 0.8027, 0.4704], ["O", 0.5455, 0.0057, 0.401], ["O", 0.3591, 0.4941, 0.8295], ["O", 0.8576, 0.8634, 0.5233], ["O", 0.7152, 0.4346, 0.3944], ["Ta", 0.0724, 0.9036, 0.6557], ["O", 0.4829, 0.6887, 0.3855], ["O", 0.0098, 0.0413, 0.6633], ["O", 0.4694, 0.8515, 0.7556], ["O", 0.2064, 0.5175, 0.4064], ["O", 0.5963, 0.6017, 0.576], ["O", 0.2122, 0.623, 0.7393], ["O", 0.8402, 0.1028, 0.7265], ["Ta", 0.5973, 0.8795, 0.3668], ["O", 0.1028, 0.0633, 0.3596], ["Ta", 0.075, 0.8093, 0.5395], ["O", 0.5327, 0.4351, 0.7748], ["O", 0.0678, 0.7428, 0.619], ["O", 0.2619, 0.0137, 0.6698], ["O", 0.9267, 0.9371, 0.8776], ["Ta", 0.5243, 0.5002, 0.8574], ["O", 0.069, 0.2639, 0.5634], ["O", 0.6426, 0.1422, 0.8021], ["O", 0.273, 0.087, 0.4584], ["O", 0.361, 0.5136, 0.7264], ["O", 0.8718, 0.8234, 0.4143], ["O", 0.0417, 0.8028, 0.7155], ["O", 0.2122, 0.8752, 0.2345], ["Ta", 0.7424, 0.7726, 0.4699], ["O", 0.6797, 0.2184, 0.3351], ["Ta", 0.0313, 0.1479, 0.728], ["O", 0.2448, 0.2329, 0.7236], ["O", 0.5231, 0.9479, 0.5094], ["O", 0.6901, 0.692, 0.2193], ["O", 0.213, 0.6387, 0.2973], ["O", 0.7703, 0.7112, 0.7475], ["O", 0.3035, 0.8306, 0.8463], ["O", 0.9066, 0.4442, 0.4575], ["O", 0.4609, 0.1223, 0.2646], ["Ta", 0.6121, 0.301, 0.7935], ["O", 0.2632, 0.8556, 0.545], ["Ta", 0.1791, 0.4765, 0.3361], ["Ta", 0.9302, 0.8954, 0.3429], ["O", 0.4901, 0.5024, 0.9217], ["Ta", 0.8906, 0.6458, 0.7511], ["O", 0.4925, 0.3128, 0.5349], ["Y", 0.911, 0.0319, 0.5794], ["O", 0.4163, 0.2048, 0.3634], ["O", 0.6694, 0.8744, 0.5985], ["O", 0.0174, 0.4608, 0.6015], ["Y", 0.9329, 0.6464, 0.4161], ["O", 0.6135, 0.0856, 0.6969], ["O", 0.136, 0.5475, 0.8353], ["Ta", 0.1382, 0.7618, 0.2921], ["O", 0.989, 0.9998, 0.772], ["Y", 0.4404, 0.8355, 0.5822], ["O", 0.8269, 0.1245, 0.518], ["O", 0.6422, 0.4539, 0.2744], ["O", 0.0867, 0.9671, 0.5774], ["O", 0.7404, 0.6013, 0.4685], ["O", 0.495, 0.0749, 0.5962], ["Ta", 0.2178, 0.4863, 0.7865], ["Ta", 0.6644, 0.7209, 0.6359], ["O", 0.131, 0.2378, 0.4387], ["O", 0.7182, 0.4308, 0.5947], ["Ta", 0.4312, 0.3707, 0.7139], ["O", 0.7814, 0.9416, 0.3423], ["Ta", 0.4606, 0.0832, 0.6651], ["O", 0.7884, 0.4485, 0.7792], ["O", 0.3206, 0.4387, 0.3264], ["O", 0.6959, 0.9113, 0.4382], ["O", 0.3885, 0.867, 0.6617], ["O", 0.486, 0.2139, 0.7365], ["O", 0.5693, 0.5228, 0.6667], ["O", 0.928, 0.8627, 0.2743], ["O", 0.2895, 0.9162, 0.3324], ["O", 0.0249, 0.2957, 0.3183], ["Ta", 0.4753, 0.0711, 0.3328], ["O", 0.3143, 0.6167, 0.6292], ["Ta", 0.815, 0.3381, 0.383], ["O", 0.9584, 0.6373, 0.2596], ["O", 0.2557, 0.497, 0.5018], ["O", 0.0785, 0.3032, 0.7764], ["O", 0.0889, 0.314, 0.6706], ["O", 0.5376, 0.6712, 0.4828], ["O", 0.3293, 0.3797, 0.6073], ["O", 0.5271, 0.9256, 0.3104], ["O", 0.5573, 0.3362, 0.8567], ["Ta", 0.6827, 0.0683, 0.4697], ["O", 0.4039, 0.3988, 0.4232], ["H", 0.0436, 0.2219, 0.3082], ["H", 0.7377, 0.784, 0.2036], ["H", 0.2978, 0.9676, 0.2353], ["H", 0.53, 0.2103, 0.2493], ["H", 0.357, 0.8456, 0.8152], ["H", 0.973, 0.9285, 0.9074], ["H", 0.3702, 0.8545, 0.8737], ["H", 0.1765, 0.6468, 0.8453]]}, "definitions": "The barrier for holes is the channel's valence edge less the insulator's, and that for electrons is the insulator's conduction edge less the channel's. By our own rule, the glass's valence edge passes over one filled level for every 20 anions, which in oxides usually puts it 0.2 to 0.7 eV under the highest, and with nitrogen can put it further. Its conduction edge passes over up to as many empty levels that are spread over fewer than ten atoms.", "run_times": ["r²SCAN and HSE06 on the channel in our DFT code, 2 runs (3 to 12 atoms): 22 to 28 s each on 16 vCPUs (AMD EPYC, Intel Xeon).", "melt, quench and vibrations of the glass with PET-MAD, 6 runs (99 atoms): 1,159 to 2,492 s each on 4 vCPUs (AMD EPYC, Intel Xeon).", "r²SCAN relaxation of the glass in our DFT code, 6 runs (99 atoms): 208 to 518 s each on 16 vCPUs (AMD EPYC, Intel Xeon).", "levels of the glass in our DFT code, once with HSE06 and twice with dielectric-dependent PBE0, 6 runs (99 atoms): 199 to 825 s each on 16 vCPUs (AMD EPYC, Intel Xeon).", "melt and quench of the film with PET-MAD, 16 runs (124 atoms): 1,203 to 2,579 s each on 4 vCPUs (AMD EPYC, Intel Xeon).", "relaxation of the sheet on the film with PET-MAD and D3, 16 runs (160 atoms): 367 to 577 s each on 4 vCPUs (AMD EPYC, Intel Xeon).", "r²SCAN+rVV10 relaxation of the stack in our DFT code, 16 runs (160 atoms): 64 to 126 s each on 16 vCPUs (AMD EPYC, Intel Xeon)."]}